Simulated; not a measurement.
{"reaction": "GeH3(NMe2) → GeH4 + MeN=CH2", "what": "β-Hydride elimination from NMe2 in (dimethylamino)germane, in the gas", "ligands": {"NMe2": "dimethylamido"}, "about": "Each species is calculated as one uncharged molecule in vacuum, in its lowest form found, whatever its form in a real solid, liquid or vapour. Molecules are chosen to fill series, and some have never been made.", "series": ["β-Hydride elimination from NMe2 in MH3(NMe2), in the gas", "β-Hydride elimination from X in GeH3X, in the gas", "β-Hydride elimination from NMe2 in Ge(NMe2)Z3, in the gas"], "method": {"program": "The DFT code, in Gaussian basis sets, with all electrons and scalar relativity (X2C).", "structures": "Shapes, conformers and spins were searched with the learned potential OrbMol-v2. The lowest few of each spin were then relaxed in PBE0-D3(BJ), which also gave the harmonic vibrations. That used x2c-TZVPPall on C and H, and the energies' basis on other atoms.", "energies": "Single points on those structures, each with a search for lower electronic states, in x2c-TZVPPall (quadruple zeta from K on) with added diffuse functions, and with no counterpoise correction. Open shells are unrestricted, and so is a singlet where that lowers it. Each species has the spin that is lowest in ωB97M-V, which is the main method. ωB97M(2) is a double hybrid.", "CCSD(T)": "On restricted Hartree–Fock orbitals, in x2c-TZVPPall, plus MP2's change on going to x2c-QZVPPall with added diffuse functions. Hf to Hg instead have cc-pwCVTZ-PP and cc-pwCVQZ-PP, with core potentials. The valence is correlated, with any shells just under it, and the rest is frozen. It isn't extrapolated to a complete basis.", "thermal_terms": "An ideal gas at 1 bar, of rigid rotors with PBE0-D3(BJ)'s unscaled harmonic vibrations. The entropy of modes under about 100 cm⁻¹ is damped by Grimme's formula. Only one conformer counts, so entropies and free energies of floppy molecules are rough. All the methods share these terms, and the spin–orbit shift.", "charges_and_bond_orders": "Intrinsic charges and spin populations come from the DFT code's own form of intrinsic atomic orbitals, and bond orders are Wiberg–Mayer indices in similar orbitals.", "spin_orbit_coupling": "Only degenerate radicals' first-order lowering is counted, from their PBE0 orbitals, or for a free atom from the DFT code's built-in PBE atom."}, "check_against_measurements": "This kind of step is unchecked, as the check had no such case. On 16 measured enthalpies of reductive elimination (of H2, CH4, SiH4 or a halogen, mostly from groups 13 and 14), ωB97M-V is off by a mean of 11 kJ/mol (3.7%), and passes the marks that were set beforehand.", "check_of_the_search": "Of 139 random reactions that were searched again, with 2.5 times the effort and other random starts, 0 of 263 species and 2 of 32 saddles came out over 4 kJ/mol lower. The largest fall in a barrier was 41 kJ/mol (13%). The reaction enthalpies moved by a mean of 0.1 kJ/mol (0.04%). That leaves out 1 whose repeat hadn't ended.", "products_less_reactants": {"enthalpy_at_298_K_kJ_per_mol": {"ωB97M-V": 87.8, "PBE0-D3(BJ)": 97.0, "r²SCAN-D4": 88.8, "ωB97M(2)": 89.8, "CCSD(T)": 86.2}, "agreement": "The 5 values agree on its sign. They span 11 kJ/mol, or 12% of ωB97M-V's.", "its_parts_kJ_per_mol": {"ωB97M-V electronic energy": 103.8, "spin–orbit shift": 0.0, "PBE0-D3(BJ) zero-point energy": -19.1, "heating to 298 K": 3.1}, "PBE0-D3(BJ)_entropy_at_298_K_J_per_mol_K": 141, "ωB97M-V_Gibbs_energy_at_1_bar_kJ_per_mol": {"298 K": 46, "500 K": 17, "700 K": -11}, "D3(BJ)_dispersion's_part_of_PBE0's_value_kJ_per_mol": 9.3}, "barrier": {"path": "One step, in the reactant's spin, in which a hydrogen moves from the ligand's β carbon to the centre, through a four-membered ring. No other mechanism was searched, and one may be faster.", "search": "This one came from a further search with that potential, and was refined in PBE0-D3(BJ). It was followed downhill to both sides in PBE0-D3(BJ) too.", "check_against_measurements": "This reaction counts as unchecked, as the check had too few cases like it. A check on 9 measured activation energies (of β-hydride elimination from alkyls of B, Al and Ga, and of the decay of SiH4, Si2H6 and GeH4) missed its marks, as only 5 gave a saddle in PBE0. With ωB97M-V added for such saddles, 9 of the same cases give one, and ωB97M-V is off by a mean of 10 kJ/mol (6.3%), and most on Si2H6, whose saddle lies under its products. Its changes between like molecules are 83% off, and too few are clear for a verdict.", "from_the_separate_reactants_to_the_saddle_without_tunnelling": {"enthalpy_at_298_K_kJ_per_mol": {"ωB97M-V": 322.8, "PBE0-D3(BJ)": 312.3, "r²SCAN-D4": 306.3, "ωB97M(2)": 329.9, "CCSD(T)": 329.1}, "agreement": "The 5 values agree on its sign. They span 24 kJ/mol, or 7% of ωB97M-V's.", "its_parts_kJ_per_mol": {"ωB97M-V electronic energy": 340.4, "spin–orbit shift": 0.0, "PBE0-D3(BJ) zero-point energy": -16.3, "heating to 298 K": -1.2}, "PBE0-D3(BJ)_entropy_at_298_K_J_per_mol_K": -4, "ωB97M-V_Gibbs_energy_at_1_bar_kJ_per_mol": {"298 K": 324, "500 K": 325, "700 K": 325}, "D3(BJ)_dispersion's_part_of_PBE0's_value_kJ_per_mol": -0.4}, "saddle_in_PBE0-D3(BJ)": {"imaginary_wavenumber_cm⁻¹": 1032, "breaking": [{"bond": "C–H", "length_Å": 1.399, "order": 0.44}, {"bond": "Ge–N", "length_Å": 2.25, "order": 0.26}], "forming": [{"bond": "Ge–H", "length_Å": 1.756, "order": 0.36}], "moving_hydrogen's_intrinsic_charge_e": -0.03, "centre's_intrinsic_charge_e": 0.67, "atoms_Å": "Ge 0.000 0.000 0.000; H 0.847 0.962 0.828; H -0.844 0.356 -1.214; H 1.022 -1.098 -0.477; C -2.969 0.784 0.412; N -1.756 0.763 1.183; C -1.493 -0.456 1.704; H -3.834 0.432 0.992; H -2.920 0.149 -0.496; H -3.182 1.801 0.079; H -0.743 -0.495 2.495; H -0.865 -1.308 0.789; H -2.297 -1.190 1.871"}}, "rates": {"method": "Transition-state theory for this one path, with no tunnelling or recrossing. It's capped where the step or its reverse would outrun the collisions of hard spheres 5 Å across. It's the forward rate alone, in the high-pressure limit, so a small molecule at a reactor's pressure can be far slower, and a surface far faster. The rates aren't checked against measurements, and an error of 10 kJ/mol changes one 8-fold at 300 °C. The methods share their entropies, whose error can be tenfold too, and isn't in the spread.", "200 °C": {"log10_of_the_rate_per_s": {"ωB97M-V": -22.8, "PBE0-D3(BJ)": -21.7, "r²SCAN-D4": -21.0, "ωB97M(2)": -23.6, "CCSD(T)": -23.5}, "spread_across_methods_in_powers_of_ten": 2.6, "in_ωB97M-V": {"set_by": "the saddle", "ΔH_kJ_per_mol": 322, "log10_of_the_prefactor_of_exp(−ΔH/RT)_per_s": 12.8}}, "300 °C": {"log10_of_the_rate_per_s": {"ωB97M-V": -16.5, "PBE0-D3(BJ)": -15.6, "r²SCAN-D4": -15.0, "ωB97M(2)": -17.2, "CCSD(T)": -17.1}, "spread_across_methods_in_powers_of_ten": 2.2, "in_ωB97M-V": {"set_by": "the saddle", "ΔH_kJ_per_mol": 322, "log10_of_the_prefactor_of_exp(−ΔH/RT)_per_s": 12.8}}, "400 °C": {"log10_of_the_rate_per_s": {"ωB97M-V": -12.1, "PBE0-D3(BJ)": -11.3, "r²SCAN-D4": -10.8, "ωB97M(2)": -12.6, "CCSD(T)": -12.6}, "spread_across_methods_in_powers_of_ten": 1.8, "in_ωB97M-V": {"set_by": "the saddle", "ΔH_kJ_per_mol": 322, "log10_of_the_prefactor_of_exp(−ΔH/RT)_per_s": 12.9}}}, "species": [{"species": "GeH3(NMe2)", "name": "(dimethylamino)germane", "formula": "C2H9GeN", "spin": "singlet", "starts_relaxed": {"by the learned potential": 16, "by DFT, until clearly higher": 1}, "in_PBE0-D3(BJ)": {"bonds_to_the_centre": [{"ligand": "H", "count": 2, "distances_Å": {"Ge–H": 1.527}, "bond_order": 0.96, "relaxed_force_constant_N_per_m": 270, "ligand's_intrinsic_charge_e": -0.09}, {"ligand": "H", "count": 1, "distances_Å": {"Ge–H": 1.542}, "bond_order": 0.91, "relaxed_force_constant_N_per_m": 250, "ligand's_intrinsic_charge_e": -0.13}, {"ligand": "NMe2", "count": 1, "distances_Å": {"Ge–N": 1.836}, "bond_order": 0.88, "relaxed_force_constant_N_per_m": 323, "ligand's_intrinsic_charge_e": -0.32}], "angles_degrees": {"H–Ge–H": [109, 112], "H–Ge–N": [107, 112]}, "centre's_charge_e": {"intrinsic": 0.62, "Bader": 1.59}, "dipole_moment_D": 0.47, "highest_filled_level_eV": -6.27, "orbital_gap_eV": 6.01, "zero_point_energy_kJ_per_mol": 276.1, "entropy_at_298_K_J_per_mol_K": 336, "strongest_harmonic_infrared_bands_[cm⁻¹,km/mol]": [[620, 89], [842, 174], [2075, 158], [2163, 124], [2950, 188]], "atoms_Å": "Ge 0.000 0.000 0.000; H 1.148 0.108 1.001; H -0.156 1.274 -0.827; H 0.255 -1.192 -0.945; C -2.774 -0.161 0.218; N -1.544 -0.204 0.973; C -1.537 -1.268 1.949; H -3.621 -0.009 0.897; H -2.973 -1.084 -0.352; H -2.762 0.674 -0.485; H -0.610 -1.252 2.525; H -1.645 -2.272 1.506; H -2.366 -1.132 2.653"}}, {"species": "GeH4", "name": "germane", "formula": "H4Ge", "spin": "singlet", "starts_relaxed": {"by the learned potential": 16, "by DFT, until clearly higher": 3}, "in_PBE0-D3(BJ)": {"bonds_to_the_centre": [{"ligand": "H", "count": 4, "distances_Å": {"Ge–H": 1.525}, "bond_order": 0.98, "relaxed_force_constant_N_per_m": 272, "ligand's_intrinsic_charge_e": -0.08}], "angles_degrees": {"H–Ge–H": [109, 110]}, "centre's_charge_e": {"intrinsic": 0.33, "Bader": 1.37}, "dipole_moment_D": 0.0, "highest_filled_level_eV": -9.63, "orbital_gap_eV": 9.37, "zero_point_energy_kJ_per_mol": 77.8, "entropy_at_298_K_J_per_mol_K": 217, "strongest_harmonic_infrared_bands_[cm⁻¹,km/mol]": [[822, 287], [2170, 375]], "atoms_Å": "Ge 0.000 0.000 0.000; H 1.116 -0.824 -0.632; H 0.448 1.453 0.119; H -0.317 -0.553 1.386; H -1.247 -0.076 -0.874"}}, {"species": "MeN=CH2", "name": "N-methylmethanimine", "formula": "C2H5N", "smiles": "C=NC", "spin": "singlet"}], "run_times": ["search over shapes, conformers and spins, with the learned potential OrbMol-v2, 3 runs (5 to 13 atoms): 17 to 36 s each on 4 vCPUs (AMD EPYC).", "PBE0-D3(BJ) relaxations and vibrations, in the DFT code, 3 runs (5 to 13 atoms): 30 to 123 s each on 4 vCPUs (AMD EPYC).", "single points in four functionals, with PBE0's charges and bond orders, in the DFT code, 4 runs (5 to 13 atoms): 11 to 97 s each on 4 vCPUs (AMD EPYC).", "CCSD(T) in a triple-zeta basis, and MP2 in a quadruple-zeta one, in the DFT code, 2 runs (13 atoms): 43 to 57 s each on 16 vCPUs (AMD EPYC, Intel Xeon).", "CCSD(T) in a triple-zeta basis, and MP2 in a quadruple-zeta one, in the DFT code (5 atoms): 5 s on 4 vCPUs (AMD EPYC).", "CCSD(T) in a triple-zeta basis, and MP2 in a quadruple-zeta one, in the DFT code (8 atoms): 6 s on 8 vCPUs (AMD EPYC).", "search for the saddle point, with the learned potential OrbMol-v2 (13 atoms): 187 s on 4 vCPUs (AMD EPYC).", "PBE0-D3(BJ) saddle search and vibrations, in the DFT code (13 atoms): 282 s on 4 vCPUs (AMD EPYC)."]}